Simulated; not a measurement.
{"formula": "FePd5Zn4", "space_group": "P4/mmm", "property": "optical response and colour of a metal", "method": {"name": "r²SCAN", "program": "dft", "known_error": "In our tests on 21 metals, its reflectance near 633 nm missed the measured one by 4 percentage points in the median, but by 19 to 28 in copper, TiN and AuAl₂, and in an earlier test by 38 in VN."}, "notes": ["The spectrum is that of independent particles, without local fields or spin–orbit coupling. The free electrons' damping isn't calculated, but taken as 0.1 eV. The transitions between bands are smeared by 0.1 eV, and their lifetimes, which would smooth peaks and dips, are left out.", "A reflectance is a flat surface's at normal incidence, and the colour is that of its mirror reflection in daylight. They and ε are means over polarisations. The film is free-standing and has that mean ε, and the sunlight is AM1.5G. The sphere is far smaller than the wavelength, and a value for a range is a mean over photon energy.", "These are the figures of the magnetic order that is given, and can change much with that order. The plasma energy and colour can be far off if the moments are false.", "The lowest plasmon is taken as the first energy at which ε₁ rises through zero with an ε₂ under 2, or under 5 if that zero is sharp.", "The remaining notes are on the crystal's structure and ground state.", "r²SCAN puts the magnetic metals Cr, Fe and Co too low in energy beside many of their compounds, so one that has been made can seem unstable, most of all where that element is among its competing phases.", "r²SCAN can give a metal moments that are too large, or that the real one lacks, and can choose the wrong order."], "caution": "The crystal's structure or ground state is in some doubt; see the notes after the results.", "values": {"unscreened_plasma_energy_of_free_electrons_eV": 6.01, "least_unscreened_plasma_energy_over_polarisations_eV": 5.49, "polarisation_of_plasmon_and_onset": "along c", "lowest_plasmon_eV": null, "interband_onset_eV": null, "reflectance_percent": {"450 nm": 49, "550 nm": 57, "633 nm": 65, "650 nm": 66}, "permittivity_at_633_nm": {"ε1": -8.3, "ε2": 13}, "interband_ε2": {"0.5 eV": 53, "0.75 eV": 53, "1 eV": 29, "1.25 eV": 19, "1.5 eV": 15, "2 eV": 12, "3 eV": 11, "5 eV": 6.8}, "plasmonic_quality_−ε1/ε2_at_633_nm": 0.63, "colour_CIELAB": {"L*": 81, "a*": 3, "b*": 8, "C*": 8}, "sunlight_absorbed_by_an_opaque_piece_percent": 34, "daylight_through_a_10_nm_film_percent": 33, "width_of_hyperbolic_range_eV": 0.0, "absorption_of_a_small_sphere_in_water_um2_per_um3": {"400 to 700 nm": 21, "700 to 1350 nm": 4.6}, "mean_interband_ε2_from_800_to_2500_nm": 33}, "structure": {"cell": {"a": 2.878, "c": 16.827}, "sites": [["Fe", "1a", 0, 0, 0], ["Pd", "1d", 0.5, 0.5, 0.5], ["Pd", "2h", 0.5, 0.5, 0.1001], ["Pd", "2h", 0.5, 0.5, 0.3002], ["Zn", "2g", 0, 0, 0.2004], ["Zn", "2g", 0, 0, 0.4001]], "relaxed_in": "r²SCAN", "starting_structure": "a calculated one from the Alexandria database"}, "ground_state": {"method": "r²SCAN", "program": "dft", "energy_above_hull_meV_per_atom": 14, "magnetic_order": "ferromagnetic", "kind_of_order_is_decided_in_this_method": false}, "notes_on_the_results": {"notes": ["The free electrons' plasma energy is 6.01 eV (5.5 across c and 6.9 along c). The plasmon is given for light polarised along c, where the crystal conducts best. That polarisation's ε₁ first rises through zero at 7.50 eV, but with an ε₂ of 3.2 that is too damped to count as a plasmon. With such a loss a zero counts only if its width is under a fifth of its energy, and this one's width is 5.40 eV. That polarisation has no plasmon up to 24 eV.", "For light polarised along c, the ε₂ of the transitions between bands is already over 1 at 0.3 eV, the lowest energy that is looked at, so no onset is given.", "At 633 nm, by axis, ε is −5.4 + 16i across c and −14 + 7.6i along c. Depending on the polarisation, it reflects 58% across c and 80% along c, a contrast of 22 points.", "The absorption of a small sphere of it in water has no strong, clear peak between 0.5 and 5 eV, but rises to 66 μm² per μm³ by 5 eV. The sphere's plasmon needs ε₁ near −3.5 and a small ε₂.", "From 4.50 eV to 5.13 eV, ε₁ is negative for one polarisation and positive for another, and that is the widest of several such stretches. But to count as hyperbolic it has to be larger in size than ε₂ in both, and no such range is 0.05 eV wide. Within that stretch it comes nearest at 4.80 eV, where ε is 1.1 + 6.4i across c and −1.8 + 6.7i along c.", "The remaining notes are on the crystal's structure and ground state.", "The magnetic order is undecided, since the lowest states are too close to rank with confidence.", "The magnetic order is in doubt, since the runs that ranked the orders may have filled the orbitals differently."]}, "run_times": {"this_property": ["r²SCAN single point with independent-particle optics (10 atoms, 576 k-points, 288-point k-mesh for the optics, 156 bands, k·p interpolation between the k-points, spin-polarised): 5.1 min on 4 vCPUs (AMD EPYC)."]}}